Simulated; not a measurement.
{"formula": "Ca2Au3Zn2", "space_group": "C2/m", "property": "orbital make-up of the electronic states", "method": {"name": "r²SCAN, with Löwdin's projections of the states", "program": "our DFT code", "known_error": "In our tests on 61 crystals, our DFT code and VASP agreed within 0.05 eV on a centre and 1 point on a share nine times in ten, but another choice of orbitals often changes a share by 10 to 60% of itself, and typically moves a centre by 0.1 eV, or by 0.3 for an early metal's d and 0.7 for a metal's p."}, "notes": ["Our DFT code projects the states on free atoms' orbitals, made orthogonal by Löwdin's method, and our own script averages over energy, so counts and shares are approximate.", "A shell's centre is the mean energy of the middle 80% of its filled states, over all its element's atoms, and its marks are the means around their 10% and 90% points. Its count includes its share of the bonds, so a formally empty shell has one too.", "In our tests against measurement (in arXiv:1505.05245 and arXiv:2007.11150), r²SCAN put the d states of Zn and Cd 1.6 to 3.2 eV too high.", "Energies are from the Fermi level, and states are counted down to −12 eV, or −17 for Zn 3d. A shell may have gaps between its marks, so its centre is a mean and needn't be a level. Weight in a distant band can pull a mark far out, and the centre too.", "Densities of states are of both spins, and are converged to about 5%, except beside narrow peaks and in dips. Those at the Fermi level are averaged over about 0.1 eV, so beside a steep edge they take in its tail.", "The empty d shell of Ca is projected on for the shares, and not for the counts.", "The d shell of Ca is wide enough to take in part of the neighbours' states, so its weight at the Fermi level can be too high.", "These states are calculated without spin–orbit coupling, which would split Au 5d."], "caution": "Some of these results are doubtful; see the notes after them.", "values": {"filled_shells": {"Au 5d": {"electrons_per_atom": 9.8, "centre_eV": -4.8, "lower_mark_eV": -6.0, "upper_mark_eV": -3.8}, "Zn 3d": {"electrons_per_atom": 10.0, "centre_eV": -7.59, "lower_mark_eV": -7.8, "upper_mark_eV": -6.8}}, "states_at_the_fermi_level_per_eV_per_atom": 0.49, "mean_states_per_eV_per_atom_in_ranges_from_the_fermi_level": {"−1.5 to 0 eV": 0.3, "−0.3 to 0 eV": 0.45, "0 to 0.3 eV": 0.49, "0 to 1.5 eV": 0.43}, "shares_at_the_fermi_level_percent": {"Ca 3d": 31, "Au 5d": 5, "the rest": 64}, "states_at_the_fermi_level_per_eV_per_atom_of_its_element": {"Ca 3d": 0.53, "Au 5d": 0.056, "Zn 3d": 0.007}}, "structure": {"cell": {"a": 10.032, "b": 4.537, "c": 6.579, "beta": 106.3}, "sites": [["Ca", "4i", 0.3594, 0, 0.2147], ["Au", "2a", 0, 0, 0], ["Au", "4i", 0.3345, 0, 0.7372], ["Zn", "4i", 0.1028, 0, 0.4199]], "relaxed_in": "r²SCAN", "starting_structure": "a calculated one from the Alexandria database"}, "ground_state": {"method": "r²SCAN", "program": "our DFT code", "energy_above_hull_meV_per_atom": 37, "magnetic_order": "none"}, "notes_on_the_results": {"notes": ["Within 1.5 eV of the Fermi level the density of states, per eV and atom and averaged over about 0.1 eV, is highest (0.50) at the upper end of that range. Within 1.5 eV of the Fermi level it is lowest (0.23) at −1.45 eV.", "The rest of the states lies in shells that aren't named, such as most elements' outer s, or in no orbital, as between the atoms. At the Fermi level it is so large that the named shells are a poor description. Most metals' empty p shells aren't projected on, so their neighbours' counts and shares take in part of that weight."]}, "run_times": {"this_property": ["Our DFT code, r²SCAN single point with density of states, 2 runs (7 atoms, 486 k-points, 2,816-point k-mesh for the density of states): 32 to 36 s each on 16 vCPUs (AMD EPYC).", "Of these, the runs added for the analysis of the shells (methods run: r²SCAN) used 9.6 vCPU-minutes.", "Of these, the runs added for the analysis of the Fermi level (methods run: r²SCAN) used 8.5 vCPU-minutes.", "A calculation may also rest on runs that weren't added for it."]}}